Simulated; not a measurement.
{"formula": "Y2VPt3Si4", "space_group": "P-4m2", "property": "magnetic moments under pressure", "method": {"name": "r²SCAN, from cells of slightly less and more volume with the shape and atoms relaxed, at 0 K", "program": "dft", "known_error": "In our tests of r²SCAN on three strongly magnetic metals, the net moment's fall with pressure was within 12% of the measured one in two of them, but three times too small in YFe₂, and in 29 crystals whose d ln m/d ln V was 1 or more, another meta-GGA found no magnetic order in half, and typically differed by a factor of two in the rest."}, "notes": ["The values leave out spin–orbit coupling.", "The remaining notes are on the crystal's structure and ground state.", "r²SCAN can give a metal moments that are too large, or that the real one lacks, and can choose the wrong order."], "values": {"log_moment_slope_with_log_volume": 1.23, "hydrostatic_bulk_modulus_GPa": 154}, "structure": {"cell": {"a": 4.123, "c": 10.14}, "sites": [["Y", "2g", 0, 0.5, 0.2534], ["V", "1a", 0, 0, 0], ["Pt", "1b", 0.5, 0.5, 0], ["Pt", "2g", 0, 0.5, 0.6241], ["Si", "1c", 0.5, 0.5, 0.5], ["Si", "1d", 0, 0, 0.5], ["Si", "2g", 0, 0.5, 0.8626]], "relaxed_in": "r²SCAN", "starting_structure": "a calculated one from the Alexandria database"}, "ground_state": {"method": "r²SCAN", "program": "dft", "energy_above_hull_meV_per_atom": 19, "magnetic_order": "antiferromagnetic"}, "notes_on_the_results": {"notes": ["With 2% less and more volume (steps of 0.02 in ln V), and the shape and atoms relaxed, in the same magnetic order, the pressure changes by +3.21 and −2.93 GPa, which is a bulk modulus of 154 GPa. Each 1% of volume changes a by 0.36% and c by 0.27%.", "The integral of the spin density's size, which is 0.29 μB per atom, changes by −2.49% when squeezed and by +2.42% when stretched, so d ln m/d ln V is 1.23."]}, "run_times": {"this_property": ["r²SCAN relaxation in a fixed cell, 5 runs (20 atoms, 288 k-points, spin-polarised): from 26 s (1 step) to 62 s (4 steps) on 16 vCPUs (AMD EPYC), summing to 3.9 min."]}}